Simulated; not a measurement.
{"formula": "SrAu6Al3", "space_group": "P1", "property": "plasma frequency and Fermi velocity", "method": {"name": "r²SCAN", "program": "The DFT code and BoltzTraP2 26.3.1", "known_error": "In our tests on 28 metals, its plasma frequencies missed the measured ones by 13% in the median and were mostly too high, most of all in the magnets Fe and FeSn, at 1.7 and 2.6 times the measured."}, "notes": ["BoltzTraP2 interpolated the bands from 4142 irreducible k-points. The sums over the Fermi surface are at 300 K, without spin–orbit coupling. The plasma frequency is Drude's, unscreened. All electrons are taken to have one mean free path λ, which isn't calculated. Correlations that make electrons heavier are left out."], "values": {"plasma_frequency_eV": 3.92, "rms_fermi_velocity_1e5_m_per_s": 6.29, "resistivity_times_mean_free_path_1e-16_ohm_m2": 21.4, "lowest_plasma_frequency_eV": 3.63, "highest_plasma_frequency_eV": 4.11, "resistivity_times_mean_free_path_along_best_axis_1e-16_ohm_m2": 19.8, "resistivity_times_mean_free_path_along_worst_axis_1e-16_ohm_m2": 25.0}, "structure": {"cell": {"a": 6.078, "b": 6.161, "c": 6.179, "alpha": 70.83, "beta": 74.22, "gamma": 70.31}, "sites": [["Sr", "1a", 0, 0, 0], ["Au", "1a", 0.467, 0.2589, 0.8136], ["Au", "1a", 0.4762, 0.9765, 0.2821], ["Au", "1a", 0.522, 0.5679, 0.0687], ["Au", "1a", 0.7819, 0.5231, 0.4574], ["Au", "1a", 0.9801, 0.5579, 0.8244], ["Au", "1a", 0.9868, 0.0359, 0.4969], ["Al", "1a", 0.1744, 0.3841, 0.1918], ["Al", "1a", 0.3056, 0.6102, 0.4741], ["Al", "1a", 0.6108, 0.8867, 0.6687]], "relaxed_in": "r²SCAN", "starting_structure": "a calculated one from the Alexandria database"}, "ground_state": {"method": "r²SCAN", "program": "dft", "energy_above_hull_meV_per_atom": 74, "magnetic_order": "none"}, "notes_on_the_results": {"notes": ["The plasma frequency is 4.11 eV at 13° from [11−1], 4.00 at 12° from [1−10] and 3.63 at 10° from [101], with a root mean square of 3.92. On their own k-mesh, these sums have 0.30 states per eV and atom at the Fermi level.", "The resistivity times λ is 19.8 × 10⁻¹⁶ Ω m² at 20° from [10−1], 20.2 at 11° from the normal to the ac plane and 25.0 at 18° from [101], with a harmonic mean of 21.4."]}, "run_times": {"this_property": ["r²SCAN single point with band energies, 11 runs (10 atoms, 252 k-points): from 27 s (bands at 197 k-points) to 76 s (bands at 1,035 k-points) on 16 vCPUs, summing to 9.0 min.", "BoltzTraP2, band interpolation and Boltzmann transport, 3 runs (10 atoms, 5 bands): from 5 s (197 irreducible k-points) to 11 s (1,437 irreducible k-points) on 4 vCPUs (AMD EPYC), summing to 22 s.", "BoltzTraP2, band interpolation and Boltzmann transport (10 atoms, 5 bands, 4,142 irreducible k-points): 30 s on 32 vCPUs (AMD EPYC).", "Together these used 2.7 vCPU-hours."]}}